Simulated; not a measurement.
{"formula": "La3AuN", "space_group": "Cmcm", "property": "orbital make-up of the electronic states", "method": {"name": "r²SCAN+rVV10, with Löwdin's projections of the states", "program": "our DFT code", "known_error": "In our tests on 61 crystals, our DFT code and VASP agreed within 0.05 eV on a centre and 1 point on a share nine times in ten, but another choice of orbitals often changes a share by 10 to 60% of itself, and typically moves a centre by 0.1 eV, or by 0.3 for an early metal's d and 0.7 for a metal's p."}, "notes": ["Our DFT code projects the states on free atoms' orbitals, made orthogonal by Löwdin's method, and our own script averages over energy, so counts and shares are approximate.", "A shell's centre is the mean energy of the middle 80% of its filled states, over all its element's atoms, and its marks are the means around their 10% and 90% points. Its count includes its share of the bonds, so a formally empty shell has one too.", "What a shell has below the lowest energy that is counted, as in the 2s bands of N, O and F, is left out, so its count can be short.", "Energies are from the Fermi level, and states are counted down to −12 eV. A shell may have gaps between its marks, so its centre is a mean and needn't be a level. Weight in a distant band can pull a mark far out, and the centre too.", "Densities of states are of both spins, and are converged to about 5%, except beside narrow peaks and in dips. Those at the Fermi level are averaged over about 0.1 eV, so beside a steep edge they take in its tail.", "The rest of the states lies in shells that aren't named, such as most elements' outer s, or in no orbital, as between the atoms. Most metals' empty p shells aren't projected on, so their neighbours' counts and shares take in part of that weight.", "The d shell of La is wide enough to take in part of the neighbours' states, so its weight in the filled states and at the Fermi level can be too high.", "The f shell of La is empty in the free atom, so its count is mixed in from other states, and its weight in the filled states and at the Fermi level depends much on the projection.", "These states are calculated without spin–orbit coupling, which would split Au 5d."], "caution": "The crystal's structure or ground state is in some doubt; see the notes after the results.", "structure": {"cell": {"a": 5.216, "b": 13.095, "c": 7.475}, "sites": [["La", "4c", 0, 0.0397, 0.25], ["La", "8f", 0, 0.3672, 0.0229], ["Au", "4c", 0, 0.8085, 0.25], ["N", "4c", 0, 0.5184, 0.25]], "relaxed_in": "r²SCAN+rVV10", "starting_structure": "a calculated one from the Alexandria database"}, "values": {"filled_shells": {"La 5d": {"electrons_per_atom": 2.0, "centre_eV": -1.88, "lower_mark_eV": -4.8, "upper_mark_eV": -0.3}, "La 4f": {"electrons_per_atom": 0.2, "centre_eV": -2.05, "lower_mark_eV": -4.6, "upper_mark_eV": -0.2}, "Au 5d": {"electrons_per_atom": 9.5, "centre_eV": -5.05, "lower_mark_eV": -5.2, "upper_mark_eV": -4.9}, "N 2p": {"electrons_per_atom": 3.9, "centre_eV": -3.01, "lower_mark_eV": -3.8, "upper_mark_eV": -2.2}}, "states_at_the_fermi_level_per_eV_per_atom": 0.75, "mean_states_per_eV_per_atom_in_ranges_from_the_fermi_level": {"−1.5 to 0 eV": 0.66, "−0.3 to 0 eV": 0.64, "0 to 0.3 eV": 0.78, "0 to 1.5 eV": 0.85}, "shares_at_the_fermi_level_percent": {"La 5d": 70, "La 4f": 8, "N 2p": 3, "Au 5d": 2, "the rest": 17}, "states_at_the_fermi_level_per_eV_per_atom_of_its_element": {"La 5d": 0.88, "La 4f": 0.1, "Au 5d": 0.059, "N 2p": 0.12}}, "ground_state": {"method": "r²SCAN+rVV10", "program": "our DFT code", "energy_above_hull_meV_per_atom": 58, "magnetic_order": "none"}, "notes_on_the_results": {"notes": ["Within 1.5 eV of the Fermi level the density of states, per eV and atom and averaged over about 0.1 eV, is highest (1.31) at +1.40 eV. Within 1.5 eV of the Fermi level it is lowest (0.16) at the lower end of that range.", "The remaining notes are on the crystal's structure and ground state.", "The crystal lies 58 meV per atom above another structure of this formula, one from OQMD in space group Pnma."]}, "run_times": {"this_property": ["Our DFT code, r²SCAN+rVV10 single point with density of states (10 atoms, 320 k-points, 1,764-point k-mesh for the density of states): 55 s on 16 vCPUs (Intel Xeon)."]}}